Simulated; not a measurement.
{"formula": "Gd3YO6", "space_group": "R-3", "property": "magnetic ordering temperature, exchange couplings and magnons", "method": {"name": "r²SCAN fit to collinear orders' energies, with a classical Monte Carlo", "program": "The DFT code and UppASD 6.0.2", "known_error": "Our tests had too few crystals with such spins to give its error."}, "notes": ["The couplings are from the energies of collinear orders, with the relaxed crystal held. 13 runs were made, in cells of up to 40 atoms. The k-meshes have 16 to 32 points.", "The magnons are from linear spin-wave theory without anisotropy.", "The Curie–Weiss temperature is much rougher than an ordering temperature, and can have the wrong sign where couplings compete.", "A coupling's neighbours are the number of such pairs that an atom of its first site has, on average.", "With the same couplings, quantum spins S would have mean-field and Curie–Weiss temperatures (S + 1)/S times as large as these classical ones.", "The model leaves out the spins' dipolar energy, which matters where they order at a few kelvin.", "The remaining notes are on the crystal's structure and ground state.", "The gap in r²SCAN is typically 20 to 30% too narrow, by our tests.", "r²SCAN can choose the wrong magnetic order, or give one to a crystal that really has none."], "structure": {"cell": {"a": 9.728, "c": 11.404}, "sites": [["Gd", "18f", 0.0386, 0.2657, 0.2096], ["Y", "3a", 0, 0, 0], ["Y", "3b", 0, 0, 0.5], ["O", "18f", 0.0279, 0.1869, 0.8719], ["O", "18f", 0.0268, 0.2168, 0.4036]], "relaxed_in": "r²SCAN", "starting_structure": "a calculated one from the Materials Project"}, "values": {"neel_temperature_K": 5.1, "mean_field_temperature_K": 11, "curie_weiss_temperature_K": -17, "model_keeps_the_order": true, "magnon_bandwidth_meV": 0.9, "fastest_magnon_speed_km_per_s": 0.29, "slowest_magnon_speed_km_per_s": 0.17, "mean_spins_with_what_they_induce_μB": {"Gd": 7.0}, "chief_couplings": [{"pair": "Gd–Gd", "distance_Å": 3.55, "neighbours": 1, "spins": "opposed", "J_meV": -1.17}, {"pair": "Gd–Gd", "distance_Å": 3.59, "neighbours": 1, "spins": "opposed", "J_meV": -1.08}, {"pair": "Gd–Gd", "distance_Å": 3.63, "neighbours": 2, "spins": "opposed", "J_meV": -0.67}, {"pair": "Gd–Gd", "distance_Å": 4.11, "neighbours": 2, "spins": "parallel", "J_meV": -0.24}, {"pair": "Gd–Gd", "distance_Å": 4.19, "neighbours": 2, "spins": "parallel", "J_meV": -0.16}, {"pair": "Gd–Gd", "distance_Å": 4.89, "neighbours": 2, "spins": "opposed", "J_meV": -0.02}, {"pair": "Gd–Gd", "distance_Å": 5.36, "neighbours": 2, "spins": "opposed", "J_meV": 0.01}]}, "ground_state": {"method": "r²SCAN", "program": "dft", "energy_above_hull_meV_per_atom": 15, "magnetic_order": "antiferromagnetic"}, "notes_on_the_results": {"notes": ["They are fitted to E = −Σ J e·e over pairs of unit vectors, so a positive J favours parallel spins. There are 7 couplings, out to 5.4 Å, which take in those of longer bonds. The fit misses the energies by 0.00 meV per spin, where those energies span 3.6 meV per spin.", "All of one atom's couplings add up to: Gd +2.83 meV. In such a sum each counts as positive where it favours this order. In the model, parallel spins lie 3.6 meV per spin above this order, with the structure held.", "In the model this order is stable against every small turn, so no spiral, canting or other order lies lower."]}, "run_times": {"this_property": ["r²SCAN single point, 2 runs (20 atoms, 32 k-points, spin-polarised): 22 to 32 s each on 4 vCPUs (AMD EPYC).", "r²SCAN single point, 11 runs (spin-polarised): from 15 s to 38 s (both of those: 40 atoms, 16 k-points) on 16 vCPUs (AMD EPYC), summing to 4.7 min.", "UppASD, classical Heisenberg Monte Carlo temperature scan with the model's ground state and spin waves (6 spins and 36 couplings per cell, supercells of some thousands of spins): 14 s on 16 vCPUs (Intel Xeon).", "Together these used 82 vCPU-minutes."]}}